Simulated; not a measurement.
{"series": "infrared bands: on several surfaces: first MoCl₅ binds at X–H and loses Cl as HCl; and in this step NH₃ replaces the grafted group's Cl with NH₂, releasing HCl", "what_changes": "the surface", "about": "These values are gathered from the members' own records, and the series may have further members that aren't given here. A pair of members is compared in the methods that have both. The methods disagree on it if two put it in opposite orders, each by more than any stated margin, and it's otherwise too close to tell if one is within that margin. Signs are counted likewise. A percentage is null where the mean size is within the margin. Agreement between methods doesn't show that they're right.", "quantities": [{"quantity": "the harmonic wavenumber of the mean N–H stretch of NH₂ on M, after the step, in cm⁻¹", "methods_and_checks": ["Plane-wave PAW DFT on slabs in VASP 6.6.1, with each method's force constants at its own minimum, for the atoms around the named group alone. In the quantity's name, M stands for an added group's central atom, A for one of the face's own atoms other than C, N, O or a chalcogen, and Hal for a halogen. A mean is over r²SCAN+rVV10's modes of that motion, by our code's assignment, whatever their phase or intensity, so neither it nor a highest mode need be where a member's band peaks. The other methods' modes are matched to those. Anharmonicity, which these values lack, lowers a stretch of H by about 4%, or more if it's hydrogen-bonded. Against 27 measured bands of groups on oxides and nitrides, mostly as powders or films, r²SCAN+rVV10's wavenumbers (with anharmonicity for stretches of H, and otherwise harmonic) are a median 1.5% off, or 27 cm⁻¹, with 11 too high. 25 are within 6%, and the worst is 9% off. Of 24 differences of 20 cm⁻¹ or more between like bands, 19 have the right sign, and their median error is 60%. 2 more measured bands couldn't be matched with a calculated one. 1 hadn't finished, and couldn't turn the verdict. That missed our marks, which were a median of 2.5%, nine in ten within 6%, four signs in five, and differences to 50%."], "members": [{"member": "α-cristobalite SiO₂(101) with 4.9 single silanols per nm²", "note": "Here it's the mean N–H stretch of NH₂ on Mo.", "r²SCAN+rVV10": 3494.0, "rev-vdW-DF2": 3377.0, "PBEsol": 3413.0}, {"member": "β-Si₃N₄(0001) with 6.0 NH₂ and 6.0 NH per nm²", "note": "Here it's the mean N–H stretch of NH₂ on Mo.", "r²SCAN+rVV10": 3524.0, "rev-vdW-DF2": 3414.0, "PBEsol": 3431.0}], "agreement": {"margin": 10.0, "all methods": {"on_each_member's_sign": {"agree": 2, "disagree": 0}, "on_each_pair's_order": {"agree": 1, "disagree": 0}}, "rev-vdW-DF2 against r²SCAN+rVV10": {"on_each_member's_sign": {"agree": 2, "disagree": 0}, "on_each_pair's_order": {"agree": 1, "disagree": 0}, "mean_difference": -114.0, "mean_absolute_difference_as_percent_of_the_mean_size": 3.2, "mean_absolute_difference_in_changes_between_members_as_percent_of_their_mean_size": 23.3}, "PBEsol against r²SCAN+rVV10": {"on_each_member's_sign": {"agree": 2, "disagree": 0}, "on_each_pair's_order": {"agree": 1, "disagree": 0}, "mean_difference": -87.0, "mean_absolute_difference_as_percent_of_the_mean_size": 2.5, "mean_absolute_difference_in_changes_between_members_as_percent_of_their_mean_size": 40.0}}}, {"quantity": "the harmonic wavenumber of the mean scissor of NH₂ on M, after the step, in cm⁻¹", "methods_and_checks": ["Plane-wave PAW DFT on slabs in VASP 6.6.1, with each method's force constants at its own minimum, for the atoms around the named group alone. In the quantity's name, M stands for an added group's central atom, A for one of the face's own atoms other than C, N, O or a chalcogen, and Hal for a halogen. A mean is over r²SCAN+rVV10's modes of that motion, by our code's assignment, whatever their phase or intensity, so neither it nor a highest mode need be where a member's band peaks. The other methods' modes are matched to those. Anharmonicity, which these values lack, lowers a stretch of H by about 4%, or more if it's hydrogen-bonded. Against 27 measured bands of groups on oxides and nitrides, mostly as powders or films, r²SCAN+rVV10's wavenumbers (with anharmonicity for stretches of H, and otherwise harmonic) are a median 1.5% off, or 27 cm⁻¹, with 11 too high. 25 are within 6%, and the worst is 9% off. Of 24 differences of 20 cm⁻¹ or more between like bands, 19 have the right sign, and their median error is 60%. 2 more measured bands couldn't be matched with a calculated one. 1 hadn't finished, and couldn't turn the verdict. That missed our marks, which were a median of 2.5%, nine in ten within 6%, four signs in five, and differences to 50%."], "members": [{"member": "α-cristobalite SiO₂(101) with 4.9 single silanols per nm²", "note": "Here it's the mean scissor of NH₂ on Mo.", "r²SCAN+rVV10": 1538.0, "rev-vdW-DF2": 1499.0, "PBEsol": 1467.0}, {"member": "β-Si₃N₄(0001) with 6.0 NH₂ and 6.0 NH per nm²", "note": "Here it's the mean scissor of NH₂ on Mo.", "r²SCAN+rVV10": 1514.0, "rev-vdW-DF2": 1471.0, "PBEsol": 1440.0}], "agreement": {"margin": 10.0, "all methods": {"on_each_member's_sign": {"agree": 2, "disagree": 0}, "on_each_pair's_order": {"agree": 1, "disagree": 0}}, "rev-vdW-DF2 against r²SCAN+rVV10": {"on_each_member's_sign": {"agree": 2, "disagree": 0}, "on_each_pair's_order": {"agree": 1, "disagree": 0}, "mean_difference": -41.0, "mean_absolute_difference_as_percent_of_the_mean_size": 2.7, "mean_absolute_difference_in_changes_between_members_as_percent_of_their_mean_size": 16.7}, "PBEsol against r²SCAN+rVV10": {"on_each_member's_sign": {"agree": 2, "disagree": 0}, "on_each_pair's_order": {"agree": 1, "disagree": 0}, "mean_difference": -72.5, "mean_absolute_difference_as_percent_of_the_mean_size": 4.8, "mean_absolute_difference_in_changes_between_members_as_percent_of_their_mean_size": 12.5}}}]}